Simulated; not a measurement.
{"material": "amorphous SiO₂/largely crystalline HfO₂ with an oxide layer of 50% Be and 50% Ti", "family": "dipole layers between amorphous silica and largely crystalline hafnia", "design": {"dopant": "Ti", "codopant": "Be", "share": 50}, "added_cations_1e14_per_cm2": {"Be": 3.63, "Ti": 3.63}, "method": "Learned potentials made this structure. NEP89 quenched the two films, and PET-MAD relaxed them, and then, with every mass set to 25 u, melted the middle of the stack at 5000 K, held it at 3200 K for 4.5 ps, cooled it to 1400 K in 9 ps and then to 100 K, and relaxed it. r²SCAN at 500 eV (PAW, Γ point, dipole correction) then relaxed it for up to 12 steps, towards 0.12 eV/Å. Atoms tagged 0 stayed where the potentials put them, and those tagged 2 moved as one body. The undoped stacks' and crystalline oxides' values were calculated beforehand in the DFT code, with the same PAW files. A threshold shift is the vacuum step of a blank, which is the same stack with a layer of HfO₂, less this stack's.", "check_against_measurements": "This method missed its check: for six elements, differences between mean shifts were 0.32 V off, where 0.25 was allowed and predicting no change gives 0.44. That supports a large change's direction, and not its size. The other quantities are unchecked. No measured shift was compared for Be. Measured with Ti alone, in other stacks: about +0.25 V for 1 nm of its oxide (Maeng et al., Applied Physics Letters 96, 082905, 2010).", "limits": "There is no silicon channel, gate metal or fixed charge, and the layer was put at the interface by hand. The potentials have no explicit long-range electrostatics. PET-MAD's energies favour large dipoles more than r²SCAN's do, so it probably exaggerates differences between layers. The slab's free faces can set its gap. The melt's height is fixed by an assumed volume for each oxide, which the added thickness mostly repeats.", "note": "This is one small glass. Its step scatters from glass to glass by 0.6 to 1.2 V, depending on the layer, so only the mean of many is a prediction. A state's shares are as the DFT code divides it among the atoms, and another division would give other shares.", "zero_of_the_shifts": "The blank only adds HfO₂ to HfO₂, which should shift nothing, yet its vacuum step lies 0.26 ± 0.05 V from that of the stack with no layer, for an unknown cause. So the zero of these shifts is unsure by about that much, and those from the blank were mostly more negative than the measured ones.", "threshold_shift_of_all_cells_V": {"mean": 0.081, "standard_error": 0.068, "cells": 128, "mean_from_the_stack_with_no_layer": 0.345}, "r2SCAN": {"vacuum_step_hafnia_less_silica_eV": -1.901, "slab_gap_eV": 3.427, "highest_filled_state_shares": {"O": 0.94, "Si": 0.04, "Hf": 0.0, "Ti": 0.0, "Be": 0.02}, "lowest_empty_state_shares": {"O": 0.19, "Si": 0.0, "Hf": 0.04, "Ti": 0.77, "Be": 0.0}, "threshold_shift_V": 0.532, "largest_force_left_eV_per_angstrom": 0.109, "dopants": {"Be": {"effective_coordination_number": 3.36, "oxygen_bond_angstrom": 1.591, "share_of_its_oxygens_on_Si": 0.67, "share_of_its_oxygens_on_Hf": 0.5}, "Ti": {"effective_coordination_number": 4.34, "oxygen_bond_angstrom": 1.877, "share_of_its_oxygens_on_Si": 0.19, "share_of_its_oxygens_on_Hf": 0.69}}, "Si_O_Si_bridges": 43, "oxygens_on_one_Si": 10, "O_O_bonds": 0}, "structure_from_the_learned_potentials": {"cell_angstrom": [10.5, 10.5, 28.0], "elements": "O O Si O O O O Si Si O O Si O O O Si O O Si Si Si O O Si O O O Si O O Si Si O O O O O Si Si O O O Si Si O O Si O O Si O O O O O O O O O Si O Si Si O O O O Si Si O O Si Hf O O O Hf Hf O O O Hf O Hf O Hf Hf O O Hf Hf O O O O Hf O O O O Hf Hf O Hf Hf O O O O O O O O O Hf Hf Hf Hf O O O O O Hf O O Hf O O O O Hf O O O Hf Hf O O O Hf O O O O Ti O O O Be Be O Ti O Be O Ti O O O Be Ti O O", "tags": "10001011101011000110110111110011001110110101000100010101111001010000100011221212111121222222212221121212211211221112122212211111111212221122122111111111111111111111", "positions_angstrom": [[0.16, 2.454, 12.222], [0.514, 7.755, 7.972], [7.578, 5.099, 6.011], [5.448, 2.96, 7.365], [1.172, 10.394, 12.232], [6.96, 9.418, 5.794], [10.419, 7.813, 12.013], [10.386, 3.774, 13.171], [2.824, 0.444, 9.483], [1.35, 4.02, 5.426], [5.25, 8.458, 11.752], [0.034, 3.964, 6.411], [1.629, 1.319, 10.194], [1.484, 5.77, 11.732], [3.249, 5.728, 5.657], [6.077, 6.374, 8.264], [7.47, 6.648, 5.437], [7.736, 10.126, 10.629], [1.39, 1.453, 11.802], [3.808, 7.034, 6.421], [6.573, 2.565, 11.311], [6.266, 4.169, 11.4], [5.039, 7.69, 5.592], [6.622, 1.56, 13.832], [3.963, 4.582, 14.651], [6.837, 0.013, 13.331], [5.264, 1.684, 11.457], [5.205, 4.995, 10.545], [6.71, 7.757, 7.698], [0.316, 5.029, 7.602], [7.85, 0.68, 9.335], [3.85, 9.183, 11.785], [4.504, 6.445, 7.795], [2.979, 3.756, 7.498], [9.44, 3.541, 14.511], [3.721, 10.245, 10.59], [10.059, 6.172, 9.92], [4.164, 3.02, 8.322], [10.452, 6.243, 11.518], [9.261, 10.041, 12.746], [4.05, 3.232, 5.174], [2.09, 6.3, 9.332], [5.555, 2.891, 5.758], [0.156, 9.254, 12.804], [9.461, 0.794, 8.605], [3.743, 1.508, 8.73], [9.966, 0.881, 7.075], [7.479, 2.13, 10.008], [0.534, 10.145, 6.763], [2.902, 4.169, 5.906], [2.411, 9.718, 8.502], [6.096, 6.151, 9.834], [6.595, 4.036, 5.246], [9.711, 5.016, 12.329], [0.008, 2.388, 6.798], [4.971, 1.672, 14.032], [7.584, 8.066, 12.626], [7.19, 2.211, 15.227], [2.722, 8.031, 11.448], [0.559, 6.25, 8.613], [9.084, 4.483, 5.845], [7.775, 9.673, 12.251], [1.488, 8.949, 7.416], [4.497, 3.937, 9.573], [8.576, 0.774, 6.265], [6.12, 1.372, 5.583], [6.996, 5.216, 7.546], [7.029, 0.372, 6.519], [2.633, 6.505, 10.88], [2.605, 8.134, 6.53], [6.599, 0.377, 8.144], [6.583, 7.89, 6.073], [2.051, 2.007, 17.361], [3.141, 8.836, 19.21], [6.558, 5.376, 22.818], [1.638, 0.128, 21.012], [4.639, 3.651, 18.769], [2.75, 8.875, 21.294], [0.293, 5.335, 18.934], [9.415, 3.626, 20.814], [2.615, 1.872, 15.331], [1.84, 5.344, 17.584], [8.238, 0.081, 17.225], [9.618, 3.601, 18.687], [4.115, 1.878, 22.782], [4.046, 0.076, 15.243], [0.163, 0.124, 22.399], [4.168, 0.128, 20.818], [9.364, 1.877, 22.774], [2.752, 1.878, 21.303], [7.999, 5.375, 21.29], [9.362, 5.38, 22.77], [6.559, 8.871, 22.819], [3.194, 3.7, 17.362], [1.306, 1.876, 22.826], [5.414, 0.122, 22.403], [4.166, 3.625, 20.819], [8.259, 7.062, 17.464], [0.229, 8.994, 18.544], [6.885, 3.623, 21.011], [4.375, 7.188, 18.672], [5.413, 7.123, 22.397], [3.006, 5.44, 19.237], [5.413, 3.624, 22.404], [8.001, 1.875, 21.296], [0.698, 3.709, 16.852], [0.559, 6.871, 16.932], [1.636, 3.626, 21.013], [5.568, 5.497, 18.946], [5.58, 8.921, 18.628], [9.413, 7.124, 20.807], [6.886, 0.124, 21.009], [8.194, 5.075, 19.009], [3.312, 6.621, 17.042], [7.002, 1.793, 17.321], [0.161, 3.626, 22.402], [7.12, 8.79, 17.311], [2.749, 5.377, 21.296], [1.305, 5.378, 22.82], [9.417, 0.129, 20.811], [5.789, 6.969, 16.93], [4.164, 7.123, 20.812], [6.558, 1.872, 22.823], [4.276, 0.014, 18.671], [3.017, 1.84, 19.153], [8.266, 1.956, 19.117], [9.586, 0.055, 18.75], [5.528, 1.738, 18.765], [3.001, 0.201, 17.09], [5.625, 0.244, 16.623], [5.838, 6.742, 13.88], [0.16, 7.125, 22.394], [8.246, 8.886, 19.174], [1.632, 7.126, 21.002], [4.116, 8.873, 22.769], [7.999, 8.874, 21.288], [4.177, 6.666, 15.151], [4.126, 8.658, 15.269], [6.883, 7.125, 21.001], [1.307, 8.872, 22.819], [9.82, 7.236, 18.679], [9.365, 8.876, 22.764], [4.114, 5.378, 22.774], [0.293, 1.684, 18.357], [0.632, 8.981, 14.337], [2.955, 3.245, 14.115], [7.546, 8.431, 15.369], [8.725, 3.277, 16.852], [6.185, 3.722, 17.374], [9.988, 3.479, 15.947], [7.952, 3.705, 15.306], [2.199, 6.642, 14.624], [7.726, 6.941, 14.512], [7.413, 2.426, 12.713], [6.078, 7.663, 12.659], [3.782, 10.206, 13.088], [6.942, 5.513, 17.486], [4.008, 5.757, 11.297], [1.331, 4.018, 13.893], [2.776, 2.089, 12.49], [4.233, 1.231, 12.516], [0.636, 7.319, 15.103], [9.571, 6.651, 14.488], [7.442, 5.226, 15.573]]}, "structure_after_r2SCAN": {"cell_angstrom": [10.5, 10.5, 28.0], "elements": "O O Si O O O O Si Si O O Si O O O Si O O Si Si Si O O Si O O O Si O O Si Si O O O O O Si Si O O O Si Si O O Si O O Si O O O O O O O O O Si O Si Si O O O O Si Si O O Si Hf O O O Hf Hf O O O Hf O Hf O Hf Hf O O Hf Hf O O O O Hf O O O O Hf Hf O Hf Hf O O O O O O O O O Hf Hf Hf Hf O O O O O Hf O O Hf O O O O Hf O O O Hf Hf O O O Hf O O O O Ti O O O Be Be O Ti O Be O Ti O O O Be Ti O O", "tags": "10001011101011000110110111110011001110110101000100010101111001010000100011221212111121222222212221121212211211221112122212211111111212221122122111111111111111111111", "positions_angstrom": [[0.164, 2.265, 12.112], [0.514, 7.755, 7.972], [7.578, 5.099, 6.011], [5.448, 2.96, 7.365], [1.188, 10.228, 12.23], [6.96, 9.418, 5.794], [10.466, 7.658, 12.016], [10.423, 3.58, 13.05], [2.872, 0.405, 9.46], [1.35, 4.02, 5.426], [5.285, 8.289, 11.617], [0.034, 3.964, 6.411], [1.614, 1.176, 10.152], [1.502, 5.634, 11.664], [3.249, 5.728, 5.657], [6.077, 6.374, 8.264], [7.47, 6.648, 5.437], [7.799, 10.039, 10.544], [1.394, 1.266, 11.747], [3.808, 7.034, 6.421], [6.585, 2.5, 11.256], [6.296, 4.103, 11.385], [5.039, 7.69, 5.592], [6.645, 1.325, 13.689], [4.009, 4.289, 14.525], [6.833, -0.208, 13.174], [5.278, 1.618, 11.387], [5.237, 4.95, 10.543], [6.71, 7.757, 7.698], [0.316, 5.029, 7.602], [7.871, 0.644, 9.299], [3.9, 9.031, 11.659], [4.504, 6.445, 7.795], [2.979, 3.756, 7.498], [9.484, 3.266, 14.362], [3.794, 10.169, 10.528], [10.051, 6.137, 9.898], [4.164, 3.02, 8.322], [10.468, 6.105, 11.48], [9.273, 9.866, 12.716], [4.05, 3.232, 5.174], [2.096, 6.243, 9.287], [5.555, 2.891, 5.758], [0.173, 9.093, 12.806], [9.461, 0.794, 8.605], [3.743, 1.508, 8.73], [9.966, 0.881, 7.075], [7.505, 2.091, 9.969], [0.534, 10.145, 6.763], [2.902, 4.169, 5.906], [2.411, 9.718, 8.502], [6.111, 6.115, 9.832], [6.595, 4.036, 5.246], [9.742, 4.815, 12.207], [0.008, 2.388, 6.798], [5.012, 1.451, 13.936], [7.647, 7.872, 12.41], [7.278, 1.866, 15.088], [2.724, 7.938, 11.348], [0.559, 6.25, 8.613], [9.084, 4.483, 5.845], [7.825, 9.488, 12.122], [1.488, 8.949, 7.416], [4.51, 3.907, 9.582], [8.576, 0.774, 6.265], [6.12, 1.372, 5.583], [6.996, 5.216, 7.546], [7.029, 0.372, 6.519], [2.642, 6.401, 10.828], [2.605, 8.134, 6.53], [6.599, 0.377, 8.144], [6.583, 7.89, 6.073], [2.124, 1.573, 17.156], [3.244, 8.397, 18.974], [6.678, 4.918, 22.586], [1.759, -0.33, 20.78], [4.739, 3.232, 18.543], [2.87, 8.416, 21.062], [0.414, 4.898, 18.726], [9.536, 3.168, 20.582], [2.628, 1.509, 15.14], [1.947, 4.91, 17.36], [8.329, -0.343, 17.014], [9.735, 3.171, 18.482], [4.235, 1.42, 22.55], [4.144, -0.242, 15.065], [0.283, -0.334, 22.167], [4.289, -0.33, 20.586], [9.484, 1.419, 22.541], [2.873, 1.419, 21.071], [8.12, 4.917, 21.058], [9.482, 4.922, 22.537], [6.679, 8.412, 22.586], [3.286, 3.255, 17.148], [1.426, 1.418, 22.594], [5.534, -0.336, 22.171], [4.286, 3.166, 20.587], [8.341, 6.636, 17.23], [0.32, 8.54, 18.297], [7.005, 3.165, 20.779], [4.463, 6.766, 18.432], [5.533, 6.664, 22.164], [3.126, 4.999, 18.999], [5.534, 3.165, 22.172], [8.121, 1.416, 21.064], [0.786, 3.287, 16.654], [0.646, 6.418, 16.702], [1.756, 3.167, 20.781], [5.677, 5.087, 18.724], [5.674, 8.498, 18.393], [9.533, 6.666, 20.575], [7.006, -0.334, 20.777], [8.312, 4.664, 18.8], [3.384, 6.216, 16.804], [7.099, 1.375, 17.142], [0.281, 3.167, 22.17], [7.216, 8.379, 17.1], [2.87, 4.919, 21.064], [1.425, 4.92, 22.588], [9.537, -0.329, 20.579], [5.868, 6.557, 16.706], [4.284, 6.665, 20.58], [6.678, 1.414, 22.59], [4.374, -0.407, 18.445], [3.106, 1.39, 18.937], [8.374, 1.515, 18.904], [9.687, -0.396, 18.517], [5.623, 1.325, 18.581], [3.086, -0.211, 16.874], [5.718, -0.124, 16.446], [5.931, 6.443, 13.618], [0.281, 6.667, 22.162], [8.354, 8.438, 18.944], [1.752, 6.668, 20.77], [4.236, 8.415, 22.537], [8.12, 8.416, 21.056], [4.268, 6.36, 14.922], [4.272, 8.343, 15.059], [7.004, 6.666, 20.769], [1.427, 8.414, 22.586], [9.912, 6.781, 18.442], [9.485, 8.418, 22.532], [4.234, 4.92, 22.542], [0.372, 1.246, 18.148], [0.62, 8.779, 14.342], [2.968, 2.966, 14.021], [7.595, 8.062, 15.149], [8.804, 2.921, 16.678], [6.277, 3.306, 17.173], [10.055, 3.122, 15.773], [8.013, 3.354, 15.135], [2.302, 6.457, 14.36], [7.785, 6.568, 14.306], [7.429, 2.274, 12.639], [6.152, 7.465, 12.469], [3.818, 10.018, 12.971], [7.027, 5.099, 17.285], [4.017, 5.68, 11.293], [1.367, 3.807, 13.79], [2.798, 1.89, 12.393], [4.265, 1.065, 12.41], [0.721, 7.029, 14.923], [9.646, 6.358, 14.305], [7.489, 4.861, 15.35]]}, "run_times": ["melt and quench of 2 cells with the learned potential PET-MAD, 64 runs (164 atoms): 2,217 to 6,527 s each on 4 vCPUs (AMD EPYC, Intel Xeon).", "r²SCAN relaxation, 128 runs (164 atoms): 104 to 839 s each on 16 vCPUs (AMD EPYC, Intel Xeon).", "HSE06 single point, 4 runs (164 atoms): 380 to 562 s each on 16 vCPUs (AMD EPYC)."]}